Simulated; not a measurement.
{"material": "amorphous SiO₂/largely crystalline HfO₂ with an oxide layer of 50% Ce and 50% Ga", "family": "dipole layers between amorphous silica and largely crystalline hafnia", "design": {"dopant": "Ce", "codopant": "Ga", "share": 50}, "added_cations_1e14_per_cm2": {"Ce": 3.63, "Ga": 3.63}, "method": "Learned potentials made this structure. NEP89 quenched the two films, and PET-MAD relaxed them, and then, with every mass set to 25 u, melted the middle of the stack at 5000 K, held it at 3200 K for 4.5 ps, cooled it to 1400 K in 9 ps and then to 100 K, and relaxed it. r²SCAN at 500 eV (PAW, Γ point, dipole correction) then relaxed it for up to 12 steps, towards 0.12 eV/Å. Atoms tagged 0 stayed where the potentials put them, and those tagged 2 moved as one body. The undoped stacks' and crystalline oxides' values were calculated beforehand in the DFT code, with the same PAW files. A threshold shift is the vacuum step of a blank, which is the same stack with a layer of HfO₂, less this stack's.", "check_against_measurements": "This method missed its check: for six elements, differences between mean shifts were 0.32 V off, where 0.25 was allowed and predicting no change gives 0.44. That supports a large change's direction, and not its size. The other quantities are unchecked. No measured shift was compared for Ce. No measured shift was compared for Ga.", "limits": "There is no silicon channel, gate metal or fixed charge, and the layer was put at the interface by hand. The potentials have no explicit long-range electrostatics. PET-MAD's energies favour large dipoles more than r²SCAN's do, so it probably exaggerates differences between layers. The slab's free faces can set its gap. The melt's height is fixed by an assumed volume for each oxide, which the added thickness mostly repeats.", "note": "This is one small glass. Its step scatters from glass to glass by 0.6 to 1.2 V, depending on the layer, so only the mean of many is a prediction. A state's shares are as the DFT code divides it among the atoms, and another division would give other shares.", "zero_of_the_shifts": "The blank only adds HfO₂ to HfO₂, which should shift nothing, yet its vacuum step lies 0.26 ± 0.05 V from that of the stack with no layer, for an unknown cause. So the zero of these shifts is unsure by about that much, and those from the blank were mostly more negative than the measured ones. This layer's mean shift is negative from the blank and positive from the stack with no layer, so the calculation doesn't show which way it moves a threshold.", "threshold_shift_of_all_cells_V": {"mean": -0.253, "standard_error": 0.059, "cells": 126, "mean_from_the_stack_with_no_layer": 0.024}, "r2SCAN": {"vacuum_step_hafnia_less_silica_eV": -1.499, "slab_gap_eV": 1.171, "highest_filled_state_shares": {"Si": 0.01, "O": 0.75, "Hf": 0.0, "Ga": 0.0, "Ce": 0.24}, "lowest_empty_state_shares": {"Si": 0.0, "O": 0.04, "Hf": 0.0, "Ga": 0.0, "Ce": 0.96}, "threshold_shift_V": 0.258, "largest_force_left_eV_per_angstrom": 0.071, "dopants": {"Ce": {"effective_coordination_number": 3.86, "oxygen_bond_angstrom": 2.115, "share_of_its_oxygens_on_Si": 0.21, "share_of_its_oxygens_on_Hf": 0.64}, "Ga": {"effective_coordination_number": 3.87, "oxygen_bond_angstrom": 1.863, "share_of_its_oxygens_on_Si": 0.29, "share_of_its_oxygens_on_Hf": 0.64}}, "Si_O_Si_bridges": 44, "oxygens_on_one_Si": 8, "O_O_bonds": 0}, "structure_from_the_learned_potentials": {"cell_angstrom": [10.5, 10.5, 29.0], "elements": "Si Si O O O O Si Si O Si Si Si O O Si O O O O O Si Si Si O Si Si O O Si Si O Si O O O O O Si Si O O O O O O O O O O O Si O Si O O O Si O O O Si O O O O O O O O Si Si O O O O O Hf Hf Hf O O O Hf O O O O O Hf O Hf O Hf O O O O Hf O O Hf O Hf Hf Hf O O Hf Hf O Hf O O O O O Hf O O O O O Hf Hf Hf O Hf O Hf O O O O O O Hf O O O O O Hf O Hf Ga Ce O Ce Ce O O O O Ga O Ga O O O O Ga O Ce O O O", "tags": "1110111010001000001010101001111100010000111001100100101001011110011001011121111112121222212121211222122211121122221211122121211222111122222211211111111111111111111111", "positions_angstrom": [[1.924, 10.465, 12.467], [8.229, 0.985, 9.233], [1.786, 5.662, 9.55], [2.651, 1.291, 7.246], [7.378, 6.469, 16.472], [9.77, 8.573, 11.46], [6.331, 6.816, 13.426], [8.625, 1.405, 6.136], [0.272, 6.257, 15.036], [2.862, 2.906, 7.176], [1.826, 6.92, 8.529], [10.411, 3.842, 6.087], [5.509, 6.879, 12.059], [6.499, 3.457, 7.41], [7.624, 4.631, 7.454], [4.256, 3.054, 6.255], [7.015, 5.874, 6.63], [8.949, 10.359, 5.714], [7.702, 7.638, 13.032], [7.37, 8.236, 5.588], [9.672, 10.237, 11.527], [3.783, 0.12, 7.283], [3.02, 4.644, 9.836], [3.461, 9.398, 6.252], [8.138, 8.498, 11.715], [7.291, 8.768, 8.794], [8.755, 1.414, 7.78], [7.199, 2.738, 13.397], [0.142, 4.706, 14.555], [7.344, 3.897, 10.249], [8.109, 10.123, 12.11], [4.113, 6.783, 11.311], [2.096, 7.242, 5.383], [6.136, 8.044, 7.904], [7.091, 1.838, 5.65], [3.009, 6.205, 12.423], [9.135, 4.276, 6.999], [0.604, 6.722, 5.87], [6.324, 7.329, 6.441], [3.176, 3.6, 8.635], [2.173, 8.983, 13.064], [2.828, 1.028, 13.301], [7.818, 2.355, 9.96], [7.843, 4.937, 9.018], [9.776, 2.42, 5.505], [7.433, 8.11, 10.293], [1.655, 8.36, 9.274], [1.421, 3.504, 6.67], [3.222, 7.095, 7.706], [8.147, 4.468, 11.565], [3.409, 7.758, 6.228], [8.639, 8.682, 7.835], [7.826, 4.223, 13.13], [4.869, 7.239, 5.719], [3.775, 8.233, 10.748], [10.0, 7.893, 5.605], [8.78, 8.806, 6.187], [5.353, 1.012, 14.378], [7.026, 10.352, 9.042], [5.825, 3.671, 10.75], [2.698, 4.595, 12.702], [9.168, 4.476, 13.948], [2.773, 3.827, 11.243], [5.224, 0.85, 7.059], [3.758, 9.966, 8.744], [1.26, 4.487, 13.383], [4.224, 5.7, 10.112], [0.204, 5.249, 5.25], [0.657, 6.54, 7.488], [2.874, 9.269, 9.898], [5.748, 2.313, 6.538], [9.52, 0.408, 10.063], [1.185, 4.281, 18.131], [5.184, 0.568, 11.169], [7.976, 2.52, 23.745], [8.252, 1.819, 16.261], [7.754, 5.874, 18.448], [4.888, 4.312, 19.642], [5.289, 7.777, 19.632], [9.672, 9.277, 17.876], [0.417, 8.878, 15.219], [2.726, 6.024, 23.738], [10.219, 7.908, 19.516], [10.418, 2.523, 23.688], [8.908, 3.794, 18.186], [7.978, 6.018, 23.74], [2.72, 9.524, 23.742], [10.372, 7.775, 21.731], [9.123, 7.772, 23.317], [1.059, 9.499, 19.972], [6.536, 9.52, 22.217], [0.736, 2.495, 20.08], [9.124, 0.769, 23.32], [1.098, 6.095, 19.965], [7.649, 4.266, 21.928], [7.373, 9.231, 16.471], [6.273, 5.935, 20.131], [3.87, 0.771, 23.318], [5.122, 0.77, 21.733], [7.651, 0.767, 21.932], [2.38, 2.522, 18.015], [5.122, 7.769, 21.731], [3.87, 7.773, 23.315], [3.872, 4.272, 23.319], [10.333, 0.597, 19.563], [6.27, 9.67, 20.106], [8.506, 1.204, 18.908], [1.286, 6.025, 22.212], [7.672, 9.821, 18.511], [3.846, 6.182, 19.46], [6.536, 6.019, 22.216], [7.65, 7.771, 21.93], [5.122, 4.27, 21.734], [10.373, 0.771, 21.732], [3.179, 2.346, 16.11], [10.419, 6.024, 23.685], [2.37, 5.912, 18.112], [6.016, 2.974, 16.233], [3.67, 2.587, 19.716], [2.4, 7.775, 21.923], [2.401, 0.774, 21.926], [3.879, 9.296, 19.668], [6.535, 2.517, 22.218], [7.11, 2.508, 18.046], [1.284, 9.524, 22.212], [6.226, 2.56, 19.999], [4.735, 0.754, 19.662], [10.414, 9.524, 23.687], [1.287, 2.523, 22.214], [2.725, 2.524, 23.743], [7.141, 7.793, 18.72], [0.328, 0.376, 12.445], [9.011, 5.945, 20.044], [8.977, 9.439, 20.128], [5.161, 9.52, 23.685], [9.123, 4.268, 23.315], [5.167, 2.52, 23.691], [5.169, 6.024, 23.691], [7.971, 9.52, 23.75], [2.401, 4.273, 21.928], [3.691, 4.224, 17.861], [10.342, 4.442, 19.649], [10.373, 4.269, 21.729], [3.056, 9.232, 17.792], [6.129, 7.874, 16.304], [9.311, 7.904, 16.124], [0.524, 1.525, 17.718], [4.465, 4.332, 15.754], [5.016, 2.083, 12.125], [4.745, 8.062, 17.553], [2.301, 10.419, 10.877], [0.342, 3.574, 15.671], [1.677, 7.81, 17.797], [6.857, 1.856, 15.003], [3.886, 3.959, 13.598], [9.843, 2.618, 16.808], [6.297, 4.419, 18.185], [9.675, 6.663, 17.84], [6.02, 0.748, 18.076], [3.104, 0.661, 18.286], [3.604, 0.861, 15.03], [6.706, 5.266, 13.743], [2.081, 7.786, 14.762], [5.447, 7.4, 14.648], [3.184, 9.718, 15.819], [3.019, 5.997, 16.105]]}, "structure_after_r2SCAN": {"cell_angstrom": [10.5, 10.5, 29.0], "elements": "Si Si O O O O Si Si O Si Si Si O O Si O O O O O Si Si Si O Si Si O O Si Si O Si O O O O O Si Si O O O O O O O O O O O Si O Si O O O Si O O O Si O O O O O O O O Si Si O O O O O Hf Hf Hf O O O Hf O O O O O Hf O Hf O Hf O O O O Hf O O Hf O Hf Hf Hf O O Hf Hf O Hf O O O O O Hf O O O O O Hf Hf Hf O Hf O Hf O O O O O O Hf O O O O O Hf O Hf Ga Ce O Ce Ce O O O O Ga O Ga O O O O Ga O Ce O O O", "tags": "1110111010001000001010101001111100010000111001100100101001011110011001011121111112121222212121211222122211121122221211122121211222111122222211211111111111111111111111", "positions_angstrom": [[1.982, 10.495, 12.432], [8.228, 0.988, 9.236], [1.801, 5.668, 9.555], [2.651, 1.291, 7.246], [7.448, 6.588, 16.196], [9.845, 8.555, 11.407], [6.376, 6.796, 13.321], [8.625, 1.405, 6.136], [0.461, 6.322, 14.848], [2.862, 2.906, 7.176], [1.826, 6.92, 8.529], [10.411, 3.842, 6.087], [5.614, 6.869, 11.926], [6.499, 3.457, 7.41], [7.624, 4.631, 7.454], [4.256, 3.054, 6.255], [7.015, 5.874, 6.63], [8.949, 10.359, 5.714], [7.808, 7.544, 12.981], [7.37, 8.236, 5.588], [9.72, 10.217, 11.519], [3.783, 0.12, 7.283], [3.055, 4.672, 9.798], [3.461, 9.398, 6.252], [8.22, 8.45, 11.679], [7.291, 8.768, 8.794], [8.755, 1.414, 7.78], [7.331, 2.717, 13.301], [0.219, 4.786, 14.375], [7.368, 3.912, 10.242], [8.178, 10.054, 12.149], [4.186, 6.798, 11.231], [2.096, 7.242, 5.383], [6.136, 8.044, 7.904], [7.091, 1.838, 5.65], [3.113, 6.215, 12.367], [9.135, 4.276, 6.999], [0.604, 6.722, 5.87], [6.324, 7.329, 6.441], [3.176, 3.6, 8.635], [2.345, 9.023, 12.996], [2.86, 1.088, 13.249], [7.816, 2.36, 9.961], [7.843, 4.937, 9.018], [9.776, 2.42, 5.505], [7.484, 8.097, 10.274], [1.657, 8.357, 9.278], [1.421, 3.504, 6.67], [3.222, 7.095, 7.706], [8.199, 4.499, 11.533], [3.409, 7.758, 6.228], [8.639, 8.682, 7.835], [7.872, 4.231, 13.087], [4.869, 7.239, 5.719], [3.819, 8.254, 10.717], [10.0, 7.893, 5.605], [8.78, 8.806, 6.187], [5.439, 0.987, 14.275], [7.026, 10.352, 9.042], [5.852, 3.727, 10.737], [2.736, 4.621, 12.617], [9.168, 4.634, 13.935], [2.856, 3.832, 11.186], [5.224, 0.85, 7.059], [3.758, 9.966, 8.744], [1.23, 4.534, 13.123], [4.264, 5.73, 10.017], [0.204, 5.249, 5.25], [0.657, 6.54, 7.488], [2.879, 9.272, 9.888], [5.748, 2.313, 6.538], [9.515, 0.414, 10.076], [1.425, 4.414, 17.849], [5.152, 0.565, 11.079], [8.316, 2.642, 23.449], [8.472, 1.783, 16.047], [7.972, 5.994, 18.135], [5.183, 4.434, 19.384], [5.541, 7.9, 19.355], [9.82, 9.301, 17.483], [0.525, 8.938, 14.968], [3.066, 6.147, 23.442], [10.482, 7.963, 19.102], [10.758, 2.645, 23.392], [9.163, 3.867, 17.928], [8.318, 6.141, 23.444], [3.06, 9.646, 23.446], [10.712, 7.898, 21.435], [9.463, 7.894, 23.021], [1.422, 9.612, 19.458], [6.876, 9.642, 21.921], [1.094, 2.614, 19.766], [9.464, 0.891, 23.024], [1.375, 6.206, 19.671], [7.989, 4.389, 21.632], [7.457, 9.363, 16.157], [6.581, 6.057, 19.838], [4.21, 0.893, 23.022], [5.462, 0.892, 21.437], [7.991, 0.89, 21.635], [2.613, 2.649, 17.899], [5.462, 7.891, 21.435], [4.21, 7.895, 23.018], [4.212, 4.394, 23.023], [10.59, 0.705, 19.287], [6.589, 9.786, 19.818], [8.786, 1.298, 18.656], [1.626, 6.147, 21.915], [7.928, 9.93, 18.177], [4.124, 6.287, 19.251], [6.876, 6.141, 21.92], [7.99, 7.893, 21.633], [5.462, 4.392, 21.438], [10.713, 0.893, 21.436], [3.382, 2.45, 15.972], [10.759, 6.146, 23.389], [2.653, 6.005, 17.885], [6.256, 3.001, 16.011], [3.986, 2.717, 19.533], [2.74, 7.897, 21.627], [2.741, 0.896, 21.63], [4.161, 9.433, 19.515], [6.875, 2.639, 21.922], [7.386, 2.622, 17.792], [1.624, 9.646, 21.916], [6.549, 2.686, 19.727], [5.046, 0.873, 19.401], [10.754, 9.646, 23.391], [1.627, 2.645, 21.918], [3.065, 2.646, 23.447], [7.342, 7.92, 18.388], [0.369, 0.349, 12.452], [9.298, 6.102, 19.719], [9.335, 9.529, 19.787], [5.501, 9.642, 23.389], [9.463, 4.39, 23.019], [5.507, 2.642, 23.395], [5.509, 6.146, 23.395], [8.311, 9.642, 23.454], [2.741, 4.395, 21.632], [3.934, 4.316, 17.667], [10.589, 4.568, 19.353], [10.713, 4.391, 21.433], [3.072, 9.384, 17.802], [6.196, 8.017, 16.105], [9.368, 7.973, 15.722], [0.792, 1.572, 17.458], [4.7, 4.365, 15.568], [5.043, 2.078, 12.024], [4.809, 8.178, 17.364], [2.291, 10.443, 10.833], [0.505, 3.615, 15.425], [1.819, 7.82, 17.505], [6.999, 1.745, 14.852], [3.874, 3.96, 13.552], [10.071, 2.594, 16.535], [6.537, 4.526, 17.882], [9.824, 6.735, 17.469], [6.296, 0.862, 17.808], [3.386, 0.812, 18.121], [3.696, 0.908, 14.948], [6.664, 5.222, 13.67], [2.258, 7.86, 14.712], [5.483, 7.473, 14.48], [3.205, 9.82, 15.786], [3.253, 6.028, 15.871]]}, "run_times": ["melt and quench of 2 cells with the learned potential PET-MAD, 64 runs (166 atoms): 2,570 to 5,156 s each on 4 vCPUs (AMD EPYC, Intel Xeon).", "r²SCAN relaxation, 128 runs (166 atoms): 388 to 4,850 s each on 16 vCPUs (AMD EPYC, Intel Xeon).", "HSE06 single point, 4 runs (166 atoms): 879 to 1,239 s each on 16 vCPUs (AMD EPYC, Intel Xeon)."]}